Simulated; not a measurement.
{"material": "amorphous SiO₂/largely crystalline HfO₂ with an oxide layer of 75% Pb and 25% Sr", "family": "dipole layers between amorphous silica and largely crystalline hafnia", "design": {"dopant": "Pb", "codopant": "Sr", "share": 25}, "added_cations_1e14_per_cm2": {"Pb": 5.44, "Sr": 1.81}, "method": "Learned potentials made this structure. NEP89 quenched the two films, and PET-MAD relaxed them, and then, with every mass set to 25 u, melted the middle of the stack at 5000 K, held it at 3200 K for 4.5 ps, cooled it to 1400 K in 9 ps and then to 100 K, and relaxed it. r²SCAN at 500 eV (PAW, Γ point, dipole correction) then relaxed it for up to 12 steps, towards 0.12 eV/Å. Atoms tagged 0 stayed where the potentials put them, and those tagged 2 moved as one body. The undoped stacks' and crystalline oxides' values were calculated beforehand in the DFT code, with the same PAW files. A threshold shift is the vacuum step of a blank, which is the same stack with a layer of HfO₂, less this stack's.", "check_against_measurements": "This method missed its check: for six elements, differences between mean shifts were 0.32 V off, where 0.25 was allowed and predicting no change gives 0.44. That supports a large change's direction, and not its size. The other quantities are unchecked. No measured shift was compared for Pb. Measured with Sr alone, in other stacks: the most negative of five caps of unknown dose (Kirsch et al., Applied Physics Letters, 2008), whose shifts were 0.25 to 0.6 V in size (Sivasubramani et al., VLSI Symposium 2007).", "limits": "There is no silicon channel, gate metal or fixed charge, and the layer was put at the interface by hand. The potentials have no explicit long-range electrostatics. PET-MAD's energies favour large dipoles more than r²SCAN's do, so it probably exaggerates differences between layers. The slab's free faces can set its gap. The melt's height is fixed by an assumed volume for each oxide, which the added thickness mostly repeats.", "note": "This is one small glass. Its step scatters from glass to glass by 0.6 to 1.2 V, depending on the layer, so only the mean of many is a prediction. A state's shares are as the DFT code divides it among the atoms, and another division would give other shares.", "zero_of_the_shifts": "The blank only adds HfO₂ to HfO₂, which should shift nothing, yet its vacuum step lies 0.26 ± 0.05 V from that of the stack with no layer, for an unknown cause. So the zero of these shifts is unsure by about that much, and those from the blank were mostly more negative than the measured ones.", "threshold_shift_of_all_cells_V": {"mean": -1.01, "standard_error": 0.082, "cells": 128, "mean_from_the_stack_with_no_layer": -0.745}, "r2SCAN": {"vacuum_step_hafnia_less_silica_eV": 0.2, "slab_gap_eV": 2.836, "highest_filled_state_shares": {"O": 0.96, "Si": 0.0, "Hf": 0.04, "Sr": 0.0, "Pb": 0.0}, "lowest_empty_state_shares": {"O": 0.37, "Si": 0.03, "Hf": 0.0, "Sr": 0.0, "Pb": 0.59}, "threshold_shift_V": -1.614, "largest_force_left_eV_per_angstrom": 0.114, "dopants": {"Pb": {"effective_coordination_number": 3.13, "oxygen_bond_angstrom": 2.333, "share_of_its_oxygens_on_Si": 0.54, "share_of_its_oxygens_on_Hf": 0.46}, "Sr": {"effective_coordination_number": 4.9, "oxygen_bond_angstrom": 2.443, "share_of_its_oxygens_on_Si": 0.45, "share_of_its_oxygens_on_Hf": 0.64}}, "Si_O_Si_bridges": 43, "oxygens_on_one_Si": 10, "O_O_bonds": 0}, "structure_from_the_learned_potentials": {"cell_angstrom": [10.5, 10.5, 29.0], "elements": "O O O O O Si Si O Si Si Si O Si Si O O O Si O Si Si O O Si Si Si O O O O O Si O O O O O O O O Si O O O Si O O O O O O O O Si O O O Si Si O Si Si Si O Si O Si O O O O O Hf O O O Hf O Hf O O O O O O O Hf O O O Hf Hf O O O O Hf O O O O O O Hf Hf O Hf O Hf O O Hf O O Hf Hf O O Hf O Hf O Hf O Hf O Hf O O Hf O Hf O O Hf O O O O O O O Hf Hf Sr Pb O O O O Pb Pb Pb O Pb O O Pb Sr O", "tags": "1010110000001111001011010011000100110011101000010101110010110100101101102112222212121122122122212121111111122221112221122112111222121212212112111111111111111111", "positions_angstrom": [[0.487, 0.373, 14.499], [6.463, 9.793, 5.052], [6.053, 5.035, 12.26], [7.145, 3.904, 5.433], [4.209, 6.54, 11.186], [9.403, 0.85, 8.819], [5.062, 9.721, 5.89], [4.737, 3.018, 5.976], [2.286, 0.317, 5.97], [1.471, 7.931, 7.239], [6.609, 5.971, 8.325], [3.157, 4.156, 7.706], [2.817, 5.725, 11.619], [1.431, 0.623, 15.829], [1.153, 8.077, 8.85], [4.006, 4.444, 18.155], [5.326, 6.929, 7.951], [5.747, 4.28, 6.168], [1.771, 9.569, 11.252], [3.699, 2.698, 7.166], [1.222, 9.459, 9.65], [9.202, 10.054, 12.659], [3.79, 0.089, 5.334], [4.943, 3.741, 12.262], [8.681, 3.822, 6.001], [6.807, 9.943, 8.319], [10.301, 10.225, 9.626], [4.439, 9.226, 11.367], [4.597, 8.189, 5.78], [6.177, 4.528, 7.719], [0.676, 4.201, 8.345], [4.02, 2.312, 9.918], [8.748, 3.639, 7.621], [8.982, 10.395, 5.113], [3.442, 4.375, 12.353], [6.637, 5.991, 9.93], [1.889, 9.407, 6.681], [8.011, 6.479, 7.605], [9.81, 2.222, 9.548], [7.782, 0.639, 8.897], [2.135, 4.25, 8.998], [4.516, 2.015, 8.385], [6.679, 10.413, 11.948], [9.978, 0.842, 7.329], [9.97, 1.032, 5.713], [5.452, 10.163, 7.429], [8.366, 7.775, 5.29], [2.501, 2.884, 9.83], [2.732, 6.909, 6.986], [2.696, 10.099, 9.168], [0.962, 0.732, 5.106], [7.198, 0.482, 14.378], [3.812, 1.081, 11.001], [3.262, 10.097, 10.7], [9.45, 2.54, 5.354], [2.49, 1.681, 6.843], [6.445, 7.699, 11.875], [7.912, 9.303, 5.631], [6.073, 9.131, 11.197], [6.416, 9.088, 9.63], [9.066, 6.73, 6.345], [5.791, 6.32, 11.259], [4.341, 6.862, 6.641], [4.889, 5.607, 5.736], [7.9, 0.514, 12.941], [9.337, 5.275, 5.663], [9.695, 3.762, 8.95], [8.486, 1.986, 12.504], [0.046, 7.358, 6.675], [5.084, 3.247, 10.685], [9.157, 4.623, 10.173], [7.828, 9.237, 7.265], [9.708, 9.387, 22.408], [9.219, 7.627, 18.242], [2.982, 0.392, 15.374], [0.321, 0.638, 22.128], [7.039, 7.637, 23.499], [5.888, 2.387, 23.938], [4.449, 2.386, 22.419], [3.08, 9.379, 23.881], [9.548, 9.303, 20.304], [0.636, 5.888, 23.944], [3.903, 0.24, 17.984], [5.889, 5.891, 23.938], [4.227, 5.958, 20.258], [4.186, 2.389, 20.233], [7.04, 4.138, 23.504], [3.079, 5.882, 23.892], [1.696, 9.595, 19.72], [0.321, 4.136, 22.132], [9.705, 2.388, 22.411], [2.867, 7.653, 19.801], [3.043, 0.636, 21.933], [5.568, 4.136, 22.122], [3.08, 2.378, 23.897], [9.344, 4.134, 18.242], [9.707, 5.888, 22.407], [4.137, 9.307, 20.379], [0.636, 2.385, 23.948], [1.353, 4.211, 18.254], [1.331, 7.556, 18.341], [7.085, 2.174, 19.506], [7.139, 9.484, 19.395], [3.482, 9.098, 16.657], [0.177, 9.234, 18.502], [1.725, 5.856, 20.086], [0.185, 2.513, 18.395], [5.57, 7.634, 22.113], [4.451, 5.884, 22.418], [3.046, 7.624, 21.932], [8.327, 2.391, 23.876], [8.025, 7.762, 19.877], [9.524, 2.421, 20.251], [5.228, 9.097, 15.583], [1.788, 7.633, 23.517], [1.786, 4.132, 23.524], [8.296, 4.137, 21.919], [6.612, 6.883, 17.045], [5.387, 5.911, 18.508], [8.296, 0.642, 21.919], [7.037, 0.638, 23.502], [9.442, 5.885, 20.241], [3.162, 0.55, 19.808], [8.327, 9.388, 23.869], [2.819, 4.103, 19.733], [10.406, 6.048, 16.4], [8.25, 0.634, 19.837], [3.044, 4.125, 21.94], [0.637, 9.385, 23.945], [4.453, 9.384, 22.41], [1.764, 2.119, 19.553], [1.788, 0.634, 23.52], [1.262, 9.809, 16.829], [0.324, 7.638, 22.123], [7.954, 4.103, 19.673], [5.888, 9.387, 23.931], [8.328, 5.891, 23.871], [9.625, 0.586, 18.297], [8.298, 7.635, 21.916], [4.054, 7.634, 18.099], [6.889, 6.116, 19.884], [5.566, 0.638, 22.117], [0.23, 5.843, 18.624], [8.54, 6.752, 16.264], [5.277, 2.402, 17.957], [1.878, 5.764, 15.103], [1.811, 6.379, 12.644], [5.277, 2.715, 13.382], [2.687, 7.738, 15.461], [2.249, 5.416, 10.099], [5.62, 6.781, 14.968], [0.211, 1.258, 12.387], [7.183, 10.005, 16.423], [8.769, 8.637, 15.658], [8.532, 4.385, 12.298], [6.627, 4.345, 18.166], [0.972, 1.952, 16.594], [10.431, 8.695, 14.1], [4.76, 0.48, 13.786], [7.764, 6.143, 14.582]]}, "structure_after_r2SCAN": {"cell_angstrom": [10.5, 10.5, 29.0], "elements": "O O O O O Si Si O Si Si Si O Si Si O O O Si O Si Si O O Si Si Si O O O O O Si O O O O O O O O Si O O O Si O O O O O O O O Si O O O Si Si O Si Si Si O Si O Si O O O O O Hf O O O Hf O Hf O O O O O O O Hf O O O Hf Hf O O O O Hf O O O O O O Hf Hf O Hf O Hf O O Hf O O Hf Hf O O Hf O Hf O Hf O Hf O Hf O O Hf O Hf O O Hf O O O O O O O Hf Hf Sr Pb O O O O Pb Pb Pb O Pb O O Pb Sr O", "tags": "1010110000001111001011010011000100110011101000010101110010110100101101102112222212121122122122212121111111122221112221122112111222121212212112111111111111111111", "positions_angstrom": [[0.893, 0.354, 14.219], [6.463, 9.793, 5.052], [6.146, 5.05, 12.211], [7.145, 3.904, 5.433], [4.29, 6.576, 11.159], [9.432, 0.854, 8.833], [5.062, 9.721, 5.89], [4.737, 3.018, 5.976], [2.286, 0.317, 5.97], [1.471, 7.931, 7.239], [6.609, 5.971, 8.325], [3.157, 4.156, 7.706], [2.91, 5.736, 11.563], [1.823, 0.585, 15.553], [1.185, 8.081, 8.848], [4.5, 4.383, 17.846], [5.326, 6.929, 7.951], [5.747, 4.28, 6.168], [1.869, 9.533, 11.24], [3.699, 2.698, 7.166], [1.305, 9.463, 9.646], [9.489, 10.09, 12.49], [3.79, 0.089, 5.334], [5.05, 3.763, 12.22], [8.681, 3.822, 6.001], [6.807, 9.943, 8.319], [10.408, 10.263, 9.595], [4.573, 9.277, 11.388], [4.597, 8.189, 5.78], [6.177, 4.528, 7.719], [0.676, 4.201, 8.345], [4.041, 2.327, 9.921], [8.748, 3.639, 7.621], [8.982, 10.395, 5.113], [3.544, 4.39, 12.287], [6.692, 6.007, 9.91], [1.889, 9.407, 6.681], [8.011, 6.479, 7.605], [9.809, 2.243, 9.533], [7.809, 0.616, 8.904], [2.137, 4.249, 8.991], [4.516, 2.015, 8.385], [6.922, 10.382, 11.853], [9.978, 0.842, 7.329], [9.97, 1.032, 5.713], [5.452, 10.163, 7.429], [8.366, 7.775, 5.29], [2.518, 2.894, 9.835], [2.732, 6.909, 6.986], [2.798, 10.066, 9.166], [0.962, 0.732, 5.106], [7.502, 0.476, 14.271], [3.852, 1.09, 10.991], [3.357, 10.083, 10.708], [9.45, 2.54, 5.354], [2.49, 1.681, 6.843], [6.553, 7.696, 11.858], [7.912, 9.303, 5.631], [6.202, 9.127, 11.179], [6.434, 9.045, 9.592], [9.066, 6.73, 6.345], [5.868, 6.337, 11.244], [4.341, 6.862, 6.641], [4.889, 5.607, 5.736], [8.179, 0.494, 12.831], [9.337, 5.275, 5.663], [9.69, 3.788, 8.957], [8.667, 1.993, 12.397], [0.046, 7.358, 6.675], [5.144, 3.247, 10.644], [9.189, 4.684, 10.153], [7.828, 9.237, 7.265], [10.21, 9.309, 22.097], [9.7, 7.535, 17.924], [3.369, 0.352, 15.134], [0.823, 0.559, 21.818], [7.542, 7.558, 23.188], [6.39, 2.309, 23.627], [4.951, 2.307, 22.108], [3.582, 9.3, 23.57], [10.04, 9.22, 19.995], [1.138, 5.809, 23.633], [4.38, 0.17, 17.665], [6.391, 5.812, 23.627], [4.716, 5.885, 19.949], [4.685, 2.318, 19.896], [7.542, 4.059, 23.193], [3.581, 5.803, 23.581], [2.195, 9.528, 19.381], [0.824, 4.057, 21.821], [10.208, 2.309, 22.1], [3.355, 7.588, 19.503], [3.545, 0.557, 21.622], [6.071, 4.057, 21.812], [3.582, 2.299, 23.586], [9.836, 4.069, 17.941], [10.209, 5.809, 22.096], [4.63, 9.227, 20.055], [1.139, 2.306, 23.637], [1.843, 4.138, 17.955], [1.825, 7.492, 18.018], [7.582, 2.1, 19.173], [7.634, 9.395, 19.106], [3.861, 9.028, 16.408], [0.641, 9.159, 18.217], [2.213, 5.785, 19.774], [0.66, 2.447, 18.116], [6.072, 7.555, 21.802], [4.953, 5.805, 22.107], [3.548, 7.545, 21.622], [8.829, 2.312, 23.565], [8.517, 7.672, 19.588], [10.005, 2.348, 19.941], [5.595, 9.001, 15.313], [2.29, 7.554, 23.207], [2.289, 4.054, 23.213], [8.798, 4.059, 21.608], [7.087, 6.869, 16.787], [5.876, 5.837, 18.234], [8.798, 0.563, 21.608], [7.539, 0.559, 23.191], [9.933, 5.815, 19.932], [3.663, 0.479, 19.506], [8.83, 9.309, 23.558], [3.315, 4.021, 19.425], [10.849, 5.98, 16.074], [8.73, 0.558, 19.541], [3.546, 4.046, 21.629], [1.14, 9.306, 23.634], [4.955, 9.305, 22.099], [2.251, 2.043, 19.248], [2.291, 0.555, 23.209], [1.653, 9.763, 16.528], [0.826, 7.559, 21.813], [8.448, 4.032, 19.372], [6.391, 9.309, 23.621], [8.83, 5.813, 23.56], [10.101, 0.509, 18.002], [8.8, 7.557, 21.606], [4.522, 7.546, 17.774], [7.377, 6.035, 19.603], [6.069, 0.559, 21.806], [0.727, 5.774, 18.337], [8.984, 6.682, 15.972], [5.781, 2.343, 17.618], [2.329, 5.697, 14.957], [1.882, 6.356, 12.582], [5.437, 2.782, 13.358], [3.039, 7.73, 15.155], [2.33, 5.441, 10.046], [5.962, 6.738, 14.807], [0.419, 1.364, 12.25], [7.564, 9.84, 16.264], [9.167, 8.545, 15.358], [8.664, 4.412, 12.376], [7.133, 4.293, 17.856], [1.379, 1.928, 16.287], [10.895, 8.647, 13.824], [5.113, 0.5, 13.66], [8.146, 6.03, 14.308]]}, "run_times": ["melt and quench of 2 cells with the learned potential PET-MAD, 64 runs (160 atoms): 2,044 to 4,398 s each on 4 vCPUs (AMD EPYC, Intel Xeon).", "r²SCAN relaxation, 128 runs (160 atoms): 132 to 1,260 s each on 16 vCPUs (AMD EPYC, Intel Xeon).", "HSE06 single point, 4 runs (160 atoms): 402 to 963 s each on 16 vCPUs (AMD EPYC, Intel Xeon)."]}